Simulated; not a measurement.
{"formula": "Fe2Pd3Pt2", "space_group": "C2/m", "property": "Bader charges", "method": {"name": "r²SCAN, with Bader's analysis of the density", "program": "our DFT code", "known_error": "In our tests on over 100 crystals, our DFT code's and VASP's mean charges of an element differed by 0.01 e in the median, and by about 0.3 e at most, in perchlorates, where our DFT code's match a calculation with all the electrons."}, "notes": ["Sites are numbered by element in the order of the structure's list, and are given only where an element's atoms differ by 0.05 e or more.", "A Bader charge is not an oxidation state: in a salt it's usually smaller, and in an alloy it also counts how the atoms share the space.", "Our own script averages the atoms' charges, and gives any maximum of the density on a bond between two like atoms of a non-metal or metalloid to those atoms.", "Electrons between the atoms, as in an electride, count as an atom's unless the density has a maximum there.", "The values leave out spin–orbit coupling.", "The remaining notes are on the crystal's structure and ground state.", "r²SCAN puts the magnetic metals Cr, Fe and Co too low in energy beside many of their compounds, so one that has been made can seem unstable, most of all where that element is among its competing phases.", "r²SCAN can give a metal moments that are too large, or that the real one lacks, and can choose the wrong order."], "values": {"mean_charges_e": {"Fe": 0.89, "Pd": -0.17, "Pt": -0.64}, "charges_of_unlike_sites_e": {"Pd1": -0.23, "Pd2": -0.14}, "mean_basin_volumes_Å3": {"Fe": 10.1, "Pd": 15.0, "Pt": 18.2}}, "structure": {"cell": {"a": 8.479, "b": 3.907, "c": 6.256, "beta": 101.67}, "sites": [["Fe", "4i", 0.2925, 0, 0.8396], ["Pd", "2a", 0, 0, 0], ["Pd", "4i", 0.1395, 0, 0.4306], ["Pt", "4i", 0.4117, 0, 0.2579]], "relaxed_in": "r²SCAN", "starting_structure": "a calculated one from the Alexandria database"}, "ground_state": {"method": "r²SCAN", "program": "our DFT code", "energy_above_hull_meV_per_atom": 10, "magnetic_order": "ferromagnetic"}, "run_times": {"this_property": ["Our DFT code, r²SCAN single point with Bader charges (7 atoms, 972 k-points, spin-polarised): 55 s on 16 vCPUs (AMD EPYC)."]}}